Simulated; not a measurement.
{"formula": "Ag6SeCl12", "space_group": "R-3", "property": "orbital make-up of the electronic states", "method": {"name": "r²SCAN+rVV10, with Löwdin's projections of the states", "program": "our DFT code", "known_error": "In our tests on 61 crystals, our DFT code and VASP agreed within 0.05 eV on a centre and 1 point on a share nine times in ten, but another choice of orbitals often changes a share by 10 to 60% of itself, and typically moves a centre by 0.1 eV, or by 0.3 for an early metal's d and 0.7 for a metal's p."}, "notes": ["Our DFT code projects the states on free atoms' orbitals, made orthogonal by Löwdin's method, and our own script averages over energy, so counts and shares are approximate.", "A shell's centre is the mean energy of the middle 80% of its filled states, over all its element's atoms, and its marks are the means around their 10% and 90% points. Its count includes its share of the bonds, so a formally empty shell has one too.", "Energies are from the Fermi level, and states are counted down to −12 eV, or −17 for Se 4p and Cl 3p. A shell may have gaps between its marks, so its centre is a mean and needn't be a level. Weight in a distant band can pull a mark far out, and the centre too.", "Densities of states are of both spins, and are converged to about 5%, except beside narrow peaks and in dips. Those at the Fermi level are averaged over about 0.1 eV, so beside a steep edge they take in its tail.", "The rest of the states lies in shells that aren't named, such as most elements' outer s, or in no orbital, as between the atoms. Most metals' empty p shells aren't projected on, so their neighbours' counts and shares take in part of that weight.", "These states are calculated without spin–orbit coupling, which would split Se 4p."], "caution": "The crystal's structure or ground state is in some doubt; see the notes after the results.", "values": {"filled_shells": {"Ag 4d": {"electrons_per_atom": 9.7, "centre_eV": -2.67, "lower_mark_eV": -4.3, "upper_mark_eV": -1.1}, "Se 4p": {"electrons_per_atom": 3.0, "centre_eV": null, "lower_mark_eV": null, "upper_mark_eV": -4.0}, "Cl 3p": {"electrons_per_atom": 5.4, "centre_eV": -2.95, "lower_mark_eV": -5.1, "upper_mark_eV": -1.0}}, "states_at_the_fermi_level_per_eV_per_atom": 0.38, "mean_states_per_eV_per_atom_in_ranges_from_the_fermi_level": {"−1.5 to 0 eV": 0.75, "−0.3 to 0 eV": 0.32, "0 to 0.3 eV": 0.35, "0 to 1.5 eV": 0.07}, "shares_at_the_fermi_level_percent": {"Cl 3p": 55, "Ag 4d": 42, "the rest": 3}, "states_at_the_fermi_level_per_eV_per_atom_of_its_element": {"Ag 4d": 0.51, "Se 4p": 0.027, "Cl 3p": 0.33}}, "structure": {"cell": {"a": 11.337, "c": 11.802}, "sites": [["Ag", "18f", 0.017, 0.2556, 0.6401], ["Se", "3a", 0, 0, 0], ["Cl", "18f", -0.0097, 0.8222, 0.1209], ["Cl", "18f", 0.0066, 0.195, 0.3815]], "relaxed_in": "r²SCAN+rVV10", "starting_structure": "a calculated one from the Alexandria database"}, "ground_state": {"method": "r²SCAN+rVV10", "program": "our DFT code", "energy_above_hull_meV_per_atom": 40, "magnetic_order": "none"}, "notes_on_the_results": {"notes": ["Part of Se 4p lies far down, among the s bands, which pull its lower mark down to −14.6 eV, and can pull its centre too, which comes out at −6.86 eV, so neither is given as a value.", "Within 1.5 eV of the Fermi level the density of states, per eV and atom and averaged over about 0.1 eV, is highest (1.67) at the lower end of that range. Within 1.5 eV of the Fermi level it is lowest (0.000) at +1.00 eV.", "The remaining notes are on the crystal's structure and ground state.", "The crystal's strongest bonds, judged by their lengths, formed layers before its relaxation, and now form a three-dimensional network.", "The ground state's Fermi level lies about 0.2 eV below a gap of about 1.7 eV, with 2 holes between them for every 19 atoms.", "In our runs, under 1% of the halogen-rich crystals that began from a measured structure were metals without moments. So the real crystal may distort, split its valences or take moments, and have a gap, though HSE06 seldom opened one in such a metal's own structure."]}, "run_times": {"this_property": ["Our DFT code, r²SCAN+rVV10 single point with density of states (19 atoms, 5×5×5 k-mesh, 9×9×9 k-mesh for the density of states): 64 s on 16 vCPUs (Intel Xeon)."]}}